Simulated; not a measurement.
{"formula": "AlF3", "space_group": "Cmcm", "property": "point defect", "of": {"defect": "Cl on F's site", "site": ["F", "16h", 0.1841, 0.1051, 0.5313]}, "method": {"name": "HSE06 supercell at one k-point, with the atoms held where r²SCAN left them after a search in PBEsol, and corrected for its size", "program": "VASP 6.6.1, with our DFT code for the band gap and the permittivities, and pydefect 0.10.1 for the correction", "known_error": "This sort of defect wasn't checked systematically, but donors' levels deeper than 0.1 eV were 0.3 eV from measured ones on average, and anion vacancies' 0.5 eV."}, "notes": ["An electron that might trap itself beside it wasn't sought. Only the nearest neighbours are listed, so longer bonds may be left out.", "The remaining notes are on the crystal's structure and ground state.", "A real form can lie above another if it is made at high pressure or temperature. DFT can also misrank two forms, as r²SCAN puts rutile above anatase, and hcp Co above bcc.", "The gap of a halide in r²SCAN is typically 25 to 35% too narrow, by our tests."], "caution": "Some of these results are doubtful; see the notes after them.", "values": {"host_band_gap_eV": 10.26, "stable_charges": [2, 1, 0], "transition_levels": [{"charges": "+2/+1", "above_valence_band_eV": 1.41, "below_conduction_band_eV": 8.85}, {"charges": "+1/0", "above_valence_band_eV": 2.28, "below_conduction_band_eV": 7.98}]}, "structure": {"cell": {"a": 6.927, "b": 11.936, "c": 7.083}, "sites": [["Al", "4a", 0, 0, 0], ["Al", "8d", 0.25, 0.25, 0], ["F", "4c", 0, 0.0274, 0.25], ["F", "8f", 0, 0.2861, 0.0355], ["F", "8g", 0.2223, 0.7269, 0.25], ["F", "16h", 0.1841, 0.1051, 0.5313]], "relaxed_in": "r²SCAN", "starting_structure": "a measured one from the Crystallography Open Database"}, "ground_state": {"method": "r²SCAN", "program": "our DFT code", "energy_above_hull_meV_per_atom": 8, "magnetic_order": "none"}, "notes_on_the_results": {"notes": ["Charges from +2 to −2 were calculated, in a supercell of 72 atoms whose images lie 9.9 Å apart. There, at one mean-value k-point, away from Γ, VASP relaxed 16 defect structures with PBEsol, and then, with r²SCAN, the best at each charge that the defect held. A relaxation stops, often at its first step in the second functional, once it is predicted to gain under 4 meV more in the first or 8 meV in the second, and that gain is counted. One that runs out of steps may have up to 50 meV left. The size correction (after Kumagai and Oba) uses a static permittivity of 4.1 to 4.3 by axis. Of three sites it is on the one that is lowest at a charge of 0, by 0.24 and 0.68 eV in PBEsol. Its other charges were started only there, and on another site its levels may differ. Of the four sites that F has, only three were calculated.", "VASP then ran HSE06 on three of the defect's structures and on the perfect cell, with the atoms held. Those are the states that were stable in r²SCAN or might become so, and the hybrid hasn't tested any other charge. The valence-band top is the perfect cell's highest level, moved by r²SCAN's step from its k-point to the true top, and the gap of 10.3 eV is HSE06's by our DFT code.", "As the Fermi level rises through the gap, the defect's charge goes from +2 to +1, then 0. (+2/+1) lies 1.41 eV above the valence-band top and 8.85 eV below the conduction-band bottom. (+1/0) lies 2.28 eV above the valence-band top and 7.98 eV below the conduction-band bottom. No negative state was found to be stable in the gap.", "Counting from the valence-band top, the study from r²SCAN's energies, in the same gap, has (+2/+1) at 1.26 eV; (+1/0) at 2.36 eV.", "At a charge of 0, it has 2 Al at 2.22 Å and 2 F at 2.56 to 2.59 Å, where F had 2 Al at 1.80 Å and 2 F at 2.55 Å, and lies 0.7 Å off the site. At a charge of +1, with one unpaired electron and 79% of the atoms' spin on one Cl, it has 2 F at 2.39 Å and 2 Al at 2.80 Å, where F had 2 Al at 1.80 Å and 2 F at 2.55 Å, and lies 1.4 Å off the site. At a charge of +2, it has 2 F at 1.92 to 1.95 Å, where F had 2 Al at 1.80 Å (of which 2 Al are now 2.90 Å away), and lies 1.5 Å off the site.", "In the study in r²SCAN, the last hole at a charge of +2 is bound hardly more deeply, if at all, than one that traps itself in the perfect crystal, which gains 1.66 eV with its self-interaction avoided. So it may belong or pass to the host, and that charge may not be stable. HSE06 often makes so wide a gap too narrow, by a few tenths of an eV or, in the widest, by over 2 eV, so levels may lie further from one edge or both than is given, and one just inside the true gap may be missed.", "The remaining notes are on the crystal's structure and ground state.", "The crystal lies 8 meV per atom above another structure of this formula, a measured one (COD 1000467) in space group R-3c."]}, "run_times": {"this_property": ["Our DFT code, r²SCAN single point (24 atoms, 36 k-points): 9 s on 4 vCPUs (AMD EPYC).", "Our DFT code, HSE06 single point with band energies (24 atoms, 3×3×3 k-mesh, bands at 1 k-point): 30 s on 16 vCPUs (AMD EPYC).", "Our DFT code, r²SCAN single point with band energies (24 atoms, 84 k-points, bands at 4 k-points): 16 s on 4 vCPUs (AMD EPYC).", "Our DFT code, r²SCAN DFPT Γ-point phonons, permittivity and Born charges with their ground state (24 atoms, 36 k-points, further k-points of its own for the field's response): 34 s on 16 vCPUs (AMD EPYC).", "pydefect, finite-size charge corrections, 16 runs: 2 to 5 s each on 4 vCPUs (AMD EPYC), summing to 48 s.", "Its runs, timed or not, include those on the perfect crystal, and the semilocal search for the defect's structures."]}}